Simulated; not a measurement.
{"step": "Ru(CO)5* → Ru(CO)4* + CO*", "covered_by": "O*, 16 in the cell, or 10.1 a nm²", "face": "Ru(0001)", "about": "Part of a network of reactions for the thermal atomic layer deposition of Ru on itself. The slab was cut from the crystal at rev-vdW-DF2's lattice (a = 2.711, c = 4.276 Å), and is 6.4 Å thick, with its lowest 50% of atoms held. In rev-vdW-DF2's tests of this slab with Cl, CO and an adatom, a finer k-mesh than the energies' moved an energy of adsorption by up to 0.01 eV (0.5%), a wider cell (where the site was the same) by 0.01 eV (0.6%), and more held layers by 0.07 eV (3.3%), where the percentages are of those energies' mean size.", "method": "Plane-wave PAW DFT in our DFT code. rev-vdW-DF2 made the structures and vibrations, from starts that learned potentials proposed, and r²SCAN+rVV10, optB88-vdW and RPBE are single points on those structures. optB88-vdW is close kin to rev-vdW-DF2, so their agreement shows little. RPBE has no dispersion, so it binds large fragments too weakly, to the slab and to each other. A star marks what is adsorbed. Energies are electronic, with no zero-point energy unless they say so. PET-MAD ran with D3 dispersion. The slab is Ru100, with its lowest 50 atoms held, in a cell of 1.59 nm² by 25 Å, with a dipole correction. Its k-mesh is 2×2 shifted for structures and 3×3 shifted for energies, which are extrapolated from a Gaussian smearing of 0.2 eV. Each energy had a search for lower electronic states. rev-vdW-DF2's also tested for a magnet, and the other methods have spin only where it found one. In a bond or a structure the slab's atoms are marked (s) and the layer's (l), and z is from the slab's highest atom under the layer alone. Atoms count as bonded within 1.22 times the sum of their covalent radii plus 0.1 Å, and hollows of different stacking aren't told apart. Wavenumbers are with the slab held still, so by the reduced mass the stretch of a bond to one of its atoms is too low, by up to about half where that atom is much the lighter. The layer is held still too, so the stretch of a heavy atom's bond to one of its light atoms can be several times too low. The layer's copies are spectators, and whatever the equation names is added to them. Every structure has that same count, which stay whole on the slab but are arranged anew, and its energy is taken against the layer alone, as its own search arranged it, which needn't be the lowest way. What is added can squeeze the spectators into the rest of a small cell, which can cost more than on a wide face at this coverage. Only a metal atom that is added, bare or in a complex, may bond to spectators, and not if one of its ligands is their like. Any other bond to one counts as another species, and so as another step. Whether such a layer would form, or last at a process's temperature, isn't tested here. Each reactant and product is at its lowest found, in a cell of its own with the whole layer. But Ru(CO)5* was sought by landing the free molecule, so a lower form may lie behind a barrier. A path may pass through such a form, and the values still count from the given one.", "the_layer_alone_in_rev-vdW-DF2": {"copies_by_their_bonds": {"O to 3 Ru": 16}}, "search": "The learned potential PET-MAD began 18 scans and 40 guesses with the bonds half made, tried tops in 64 further arrangements of the spectators, and refined the lowest. DFT tried 3 of its lowest paths, and a lower one may exist. Moves between sites, of the spectators too, are taken to be faster than the step.", "known_errors": ["Against 15 barriers of small molecules on Ru, Rh, Ir and NiAl, derived from measurements (three are those of functionals that match molecular beams, one of them RPBE), the mean absolute error was 0.41 eV (46% of the mean size) in rev-vdW-DF2, 0.50 (55%) in r²SCAN+rVV10, 0.35 (39%) in optB88-vdW and 0.16 (18%) in RPBE. On average rev-vdW-DF2 put the 7 from the gas 0.56 eV (77%) too low, the 5 splittings on the surface 0.29 eV (31%) too low and the 3 recombinations 0.28 eV (22%) too high. In rev-vdW-DF2, 29 differences between them of over 0.2 eV (0.87 on average) were 58% off, and 86% had the right sign. So rev-vdW-DF2 missed our pass mark (0.2 eV and 25%, with differences under 50% off and 85% right in sign). RPBE met it. Trends between faces are barely tested. No measured case had a halogen, a precursor or a large ligand, or was on Mo or a silicide.", "In all 26 whole reactions that were checked against tabulated enthalpies (of metal halides, carbonyls and RuO₄), all four methods put the way from the gaseous precursor to the film too far uphill, by a mean 1.6 to 1.9 eV a molecule (47% to 57% of the mean size). Their spread doesn't show this error, and how it's shared among the steps is unknown.", "That check is of clean faces. Among spectators only two values were checked, water's binding among O on Ru and CO's barrier to burning among O on Rh (with 0.44 of a layer, against the measured 0.5), and the mean absolute error was 0.18 eV (20% of the mean size) in rev-vdW-DF2, 0.33 (37%) in r²SCAN+rVV10, 0.18 (21%) in optB88-vdW and 0.27 (30%) in RPBE. These are too few for a pass.", "A lower arrangement may exist. A fragment that is no step's reactant has seldom had such a start.", "Of 161 random states and tops on covered faces, a search twice as long from another seed found one lower by over 0.1 eV for 29 (18%), by 1.12 eV at most, and only a higher one for 25. It found one for 1 of the 2 that had none.", "In 14 random cases with no spin in the narrower cells, VASP's r²SCAN+rVV10 gave the saddles' heights over their two ends within 0.008 eV of this program's on average (1.0% of their mean size), and 0.04 eV at worst."], "outcome": "The top is a saddle that was converged on DFT's forces, with a negative curvature along its mode. DFT relaxations from its two sides gave the structures before and after it. Those could stop at 0.05 eV/Å, so either may be a shelf and no true minimum.", "top_above_the_reactants_eV": {"covered": {"rev-vdW-DF2": -0.01, "r²SCAN+rVV10": -0.06, "optB88-vdW": 0.02, "RPBE": 0.09, "range": "0.15 eV, of values near zero (0.08 eV without RPBE)"}, "clean": {"rev-vdW-DF2": 0.04, "r²SCAN+rVV10": 0.08, "optB88-vdW": 0.01, "RPBE": -0.08}}, "top_above_the_free_molecule_eV": {"covered": {"rev-vdW-DF2": -2.16, "r²SCAN+rVV10": -2.8, "optB88-vdW": -2.16, "RPBE": 0.11, "range": "2.91 eV, 161% of their mean size (0.64 eV without RPBE)", "signs": "differ, but only by RPBE's"}, "clean": {"rev-vdW-DF2": -4.51, "r²SCAN+rVV10": -5.23, "optB88-vdW": -4.31, "RPBE": -2.24}}, "rise_of_the_top_from_the_clean_face_eV": {"rev-vdW-DF2": 2.35, "r²SCAN+rVV10": 2.43, "optB88-vdW": 2.16, "RPBE": 2.35, "range": "0.27 eV, 12% of their mean size (0.27 eV without RPBE)", "signs": "agree"}, "entrance": "PET-MAD pressed the molecule through the layer onto the slab and lifted it off in several ways, and DFT relaxed only the highest point of the lowest one or two, with the height of its centre held and springs that keep its bonds from stretching far, which can raise it. A point whose layer then moved by over 0.8 Å is passed over, so the easiest way in may be lower. It lay 4.0 Å from the slab, and at -0.22 eV against the free molecule in rev-vdW-DF2. So no clear barrier over the gas was seen, but the potential may hide one further in.", "rates": {"about": "By transition-state theory, at kT/h over the highest in free energy of the top and the two sides, with no tunnelling, diffusion or count of equivalent paths. Where two fragments meet, a constant is per site, and is to be multiplied by both coverages. The adsorbate's atoms vibrate harmonically on a rigid slab, with imaginary modes and those under 50 cm⁻¹ raised to that, which understates the entropy of what is loosely bound. They leave out the layer's own vibrations and the entropy of its arrangements. The products apart have no energy here, so no rise to them is counted.", "°C": [200, 300, 400], "forward": {"rev-vdW-DF2_zero_point_change_to_the_top_eV": -0.02, "rev-vdW-DF2_prefactor_over_the_top_at_300_°C_per_s": "3.6e+12", "log10_rate_constant_per_s": {"rev-vdW-DF2": [12.9, 12.9, 12.8], "r²SCAN+rVV10": [13.0, 13.1, 13.1], "optB88-vdW": [12.6, 12.6, 12.6], "RPBE": [11.9, 12.0, 12.1], "range": [1.1, 1.1, 1.0], "range_without_RPBE": [0.4, 0.5, 0.5]}}, "from_the_gas": {"about": "Of an ideal gas that is trapped at every collision, and then either leaves or takes this step, on 15 sites a nm². It assumes a free way to where the path begins, which may be a ready hole in the layer, so the real chance may be orders of magnitude lower.", "collisions_per_site_and_s_at_10_Pa": [5200.0, 4700.0, 4400.0], "log10_chance_per_collision_if_the_way_in_is_free": {"rev-vdW-DF2": [0.0, 0.0, 0.0], "r²SCAN+rVV10": [0.0, 0.0, 0.0], "optB88-vdW": [0.0, 0.0, 0.0], "RPBE": [-8.3, -7.9, -7.6], "range": [8.3, 7.9, 7.6], "range_without_RPBE": [0.0, 0.0, 0.0]}}}, "in_rev-vdW-DF2": {"apart": {"Ru(CO)5*": "Ru to 3 Ru; C to 1 Ru (×2)", "Ru(CO)4*": "Ru to 3 Ru; C to 3 Ru (×2); O to 1 Ru"}, "along_the_path": {"before": {"eV_against_the_top_on_the_structures_mesh": -0.02, "parting_Ru1–C8_Å": 2.54, "bonded": "Ru to 3 Ru; C to 1 Ru (×2)"}, "top": {"eV_against_the_top_on_the_structures_mesh": 0.0, "parting_Ru1–C8_Å": 2.85, "bonded": "Ru to 3 Ru; C to 1 Ru; C to 3 Ru"}, "after": {"eV_against_the_top_on_the_structures_mesh": -0.02, "parting_Ru1–C8_Å": 3.12, "bonded": "Ru to 3 Ru; C to 1 Ru; C to 3 Ru"}}, "at_the_top": {"bonds_to_the_slab_Å": {"Ru1–Ru(s)": [2.68, 2.76, 2.77], "C4–Ru(s)": [1.93], "C8–Ru(s)": [1.95, 2.44, 2.49]}, "own_bonds_Å": {"Ru1–C2": 1.9, "C2–O3": 1.15, "Ru1–C4": 2.43, "C4–O5": 1.17, "Ru1–C6": 1.93, "C6–O7": 1.15, "C8–O9": 1.17, "Ru1–C10": 1.9, "C10–O11": 1.15}, "bader_charge_e": -0.05, "bader_charges_e": {"Ru1": 0.7, "C2": 1.0, "O3": -1.06, "C4": 0.8, "O5": -1.07, "C6": 1.01, "O7": -1.06, "C8": 0.75, "O9": -1.07, "C10": 1.0, "O11": -1.06}, "work_function_eV": {"the_layer_alone": 6.42, "with_it": 6.12}, "wavenumbers_cm-1": "53i 51 60 74 82 92 99 105 111 114 136 158 181 261 291 378 392 393 405 407 418 426 443 452 484 520 536 559 1842 1879 2019 2025 2081", "to_the_nearest_spectators_Å": ["C8–O(l) 2.76", "C8–O(l) 2.76", "C4–O(l) 2.84"], "structure_Å": "Ru1 0.00 0.00 2.28; C2 1.41 -0.99 3.10; O3 2.21 -1.56 3.68; C4 -2.00 1.30 1.86; O5 -2.64 1.67 2.77; C6 0.12 1.34 3.66; O7 0.18 2.12 4.50; C8 2.31 1.51 1.58; O9 2.80 1.73 2.63; C10 -1.23 -1.07 3.25; O11 -1.96 -1.72 3.85; Ru(s) -1.38 0.93 0.08; Ru(s) -0.02 -1.34 -0.03; Ru(s) 1.32 0.91 0.02; Ru(s) 4.05 0.93 -0.11; Ru(s) 2.69 3.28 -0.06; O(l) 4.04 -0.59 1.17; O(l) 1.33 4.06 1.17; O(l) -1.37 3.99 1.19"}}, "notes": ["Where a top lies below the reactants or the products, the barrier is only the rise to the higher of those."], "doubts": ["Some of these results are doubtful; see the notes after them."], "notes_on_the_results": {"doubts": ["In rev-vdW-DF2 1 of 5 starts of Ru(CO)5* didn't stay as they were. The lowest of those became Ru(CO)4* + CO*, 0.46 eV above the given state, which may be short-lived.", "Ru(CO)5* on the clean face has a ligand that touches its Ru only by another atom than the usual C, which is 2.73 Å away.", "Ru(CO)5* on the clean face has a ligand that touches its Ru only by another atom than the usual C, which is 2.76 Å away.", "In rev-vdW-DF2 2 of 4 starts of Ru(CO)5* on the clean face didn't stay as they were. The lowest of those became Ru(CO)3* + 2 CO*, 0.07 eV above the given state, which may be short-lived.", "On PET-MAD 85 of 112 starts of Ru(CO)5* on the clean face broke up, so it may split as it lands. Its state is only the lowest that stayed whole.", "Ru(CO)4* has a ligand that touches its Ru only by another atom than the usual C, which is 2.72 Å away.", "Ru(CO)4* on the clean face has a ligand that touches its Ru only by another atom than the usual C, which is 2.64 Å away.", "In rev-vdW-DF2 1 of 5 starts of Ru(CO)4* on the clean face didn't stay as they were. The lowest of those became Ru(CO)3* + CO*, 0.22 eV above the given state, which may be short-lived.", "On PET-MAD 18 of 112 starts of Ru(CO)4* on the clean face broke up, so it may split as it lands. Its state is only the lowest that stayed whole."]}, "run_times": ["a search for a fragment's layers with the learned potential PET-MAD (137 atoms): 3,325 s on 16 vCPUs (AMD EPYC).", "anneals by molecular dynamics, and relaxations with a learned potential, and not DFT (116 atoms): 103 s on one shared H100.", "relaxations with a learned potential, and not DFT (116 atoms): 1 s on one shared H100.", "rev-vdW-DF2 relaxation of a slab in our DFT code, 4 runs (116 atoms): 72 to 121 s each on 16 vCPUs (AMD EPYC).", "rev-vdW-DF2 single point on a slab in our DFT code, with a search for lower electronic states, 4 runs (116 to 127 atoms): 48 to 1,259 s each on 16 vCPUs (AMD EPYC, Intel Xeon).", "a search for a fragment's poses with the learned potential PET-MAD (111 atoms): 2,005 s on 16 vCPUs (AMD EPYC).", "a search for a step's saddles with the learned potential PET-MAD, 2 runs (111 to 127 atoms): 1,500 to 1,505 s each on 16 vCPUs (AMD EPYC, Intel Xeon).", "a search for a fragment's poses among spectators with the learned potential PET-MAD (127 atoms): 1,653 s on 16 vCPUs (AMD EPYC).", "rev-vdW-DF2 search for a saddle and its ends in our DFT code, with the learned potential PET-MAD choosing the steps, 3 runs (127 atoms): 671 to 2,821 s each on 16 vCPUs (AMD EPYC, Intel Xeon).", "r²SCAN+rVV10 single point on a slab in our DFT code, with a search for lower electronic states, 2 runs (116 to 127 atoms): 282 to 328 s each on 16 vCPUs (AMD EPYC).", "optB88-vdW single point on a slab in our DFT code, with a search for lower electronic states, 2 runs (116 to 127 atoms): 92 to 123 s each on 16 vCPUs (AMD EPYC).", "RPBE single point on a slab in our DFT code, with a search for lower electronic states, 2 runs (116 to 127 atoms): 85 to 142 s each on 16 vCPUs (AMD EPYC, Intel Xeon).", "rev-vdW-DF2 force constants of an adsorbate by finite differences in our DFT code, 2 runs (127 atoms): 959 to 5,529 s each on 16 vCPUs (AMD EPYC, Intel Xeon)."]}